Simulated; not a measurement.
{"material": "amorphous Si₃N₄", "defect": "interstitial Co", "method": "These results are calculated by density functional theory, in the hybrid HSE06 unless a key names another functional. The film is modelled by 6 periodic cells, with no surface, which were chosen from 32 for a low energy, a wide gap and few dangling bonds. First learned NEP potentials quenched them from the melt at about 20 K/ps and a chosen density, with springs against gas molecules, and the learned PET-MAD-S 1.6 annealed those. r²SCAN then aged each by keeping whichever of over 100 local disturbances lowered it, and r²SCAN+rVV10 relaxed it to zero stress. Plain r²SCAN then relaxed its atoms once more. Each site is a random hollow of a cell. The film only relaxes about the defect, and isn't melted or annealed with it, so an impurity that was there during growth may be bonded otherwise. The search can move the defect by a bond or more, and to another place at each charge. Our plane-wave PAW DFT code relaxed each charge at fixed volume and spin, first in r²SCAN (500 eV) from distorted starts and from the neighbouring charges' structures, and then in HSE06 (450 eV) from the best of those, at Γ. Spin–orbit coupling and zero-point motion are left out. Charged cells have Kumagai and Oba's correction, and vertical levels that of Gake et al., both in our own code, with the film's dielectric constants from perturbation theory in r²SCAN, at Γ in one to three of its cells.", "known_error": "In our tests, mostly on vacancies, H and main-group guests in oxides and nitrides, a site's thermodynamic level in HSE06 moved by 0.05 eV in VASP at the same structures (root mean square), by 0.2 in a cell four times as large, and by 0.2 with 60% more starts, which moved a mean of six sites by 0.1. Most hardly moved, and a few by 1 eV or more. Those starts moved HSE06's vertical levels by 0.4 eV, and formation energies in both HSE06 and r²SCAN by 0.2, apart from two sites in Si₃N₄. Where we compared them, HSE06's gaps of such cells lay from about 1.5 eV under measured ones (SiO₂ and AlN) to about 1 over (Nb₂O₅), so whether a level near an edge is in a real film's gap isn't settled.", "check_against_measurements": "We found no measured level of an identified defect in an amorphous nitride. In HSE06, eleven vertical levels in amorphous oxides were 0.9 eV from measured absorption, photoemission and detrapping energies (root mean square), which misses our bar of 0.6, though an absorption also has the attraction that these leave out. The error in a change was 1.2 eV, against 2.1 for predicting none. HSE06's thermodynamic levels in two silicate glasses failed against redox potentials in melts: under 80% of pairs were in order, and changes were worse than predicting none. A melt compensates each charge and these cells don't, and the errors follow the defect's charge, by about 1 eV for each unit.", "definitions": "A level is the Fermi level at which two relaxed charges are equal in energy, whatever barrier lies between them. A vertical level keeps the atoms of its first charge, and has no attraction between electron and hole. Each method's edges are its own highest filled and lowest empty levels of the same cell with nothing added. They can be tail states, and they and the film's own traps can lie on the miscoordinated atoms that a fast quench leaves. U is the level at which a charge gains an electron less that at which it loses one. It is given only at sites where every carrier is on or beside the defect, and the spin on the Co changes in both steps with no bond between anions made or broken, so its mean needn't be the difference of the mean levels. A carrier counts as spread if under about half of it lies in a sphere of 15 atoms' volume. So small a cell can't hold a shallow, hydrogen-like state. A state with no unpaired electron is spin-restricted. Each method has its own state of each charge, which is the lowest that it found, except that one with a spread carrier has to be 0.7 eV lower to count, and one with a carrier trapped elsewhere 0.5 eV. Charges that weren't tried can be lower, as the film itself can trap further carriers. A bond is any contact within 0.45 Å of the covalent radii's sum that no third atom bridges at over 80°. Formation energies have the Fermi level at the method's own valence edge, and exchange atoms with fcc Co. They leave out what the glass itself gained, where undoing the defect shows a gain. If the Co held all the change, its formal valence would be the charge. An atom's spin or share is that in its Voronoi cell.", "charges_tried": ["+3", "+2", "+1", "0"], "charges_left_out_as_too_large_for_the_cell": ["+4"], "site": "4 of 6", "place_angstrom": [8.72, 7.69, 8.34], "the_host_cells_atoms_by_number_of_bonds_in_r2scan": {"N": {"2": 3, "3": 56, "4": 5}, "Si": {"4": 46, "5": 2}}, "structure_before_relaxing_made_from_the_r2scan_host": {"lattice_angstrom": [[10.895, -0.11, -0.23], [-0.111, 10.593, 0.037], [-0.231, 0.037, 10.568]], "positions_angstrom": {"N1": [8.18, 4.23, 0.93], "N2": [6.52, 0.1, 9.46], "N3": [7.82, 9.2, 4.79], "N4": [3.16, 2.53, 0.58], "N5": [0.16, 4.86, 8.09], "N6": [5.73, 0.32, 6.84], "N7": [5.23, 3.56, 2.25], "N8": [5.9, 0.13, 4.06], "N9": [1.57, 10.33, 7.78], "N10": [7.11, 6.58, 0.59], "N11": [5.29, 4.15, 7.15], "N12": [2.09, 9.65, 10.44], "N13": [7.27, 9.54, 2.02], "N14": [4.32, 7.58, 6.56], "N15": [3.23, 3.65, 5.17], "N16": [2.48, 4.24, 2.72], "N17": [7.47, 2.34, 8.16], "N18": [1.25, 0.19, 2.22], "N19": [9.86, 2.35, 6.88], "N20": [9.54, 6.27, 9.98], "N21": [8.59, 1.46, 0.4], "N22": [4.88, 6.47, 9.06], "N23": [1.02, 7.09, 6.51], "N24": [9.58, 3.28, 4.01], "N25": [4.81, 5.26, 4.49], "N26": [6.9, 1.74, 2.34], "N27": [1.92, 1.7, 6.45], "N28": [6.91, 8.38, 7.76], "N29": [8.71, 10.39, 7.96], "N30": [4.51, 9.2, 8.72], "N31": [4.66, 8.19, 0.63], "N32": [4.71, 6.1, 1.79], "N33": [8.92, 7.16, 2.11], "N34": [7.29, 5.13, 8.63], "N35": [2.18, 9.92, 4.8], "N36": [9.76, 3.53, 9.56], "N37": [10.87, 2.75, 1.55], "N38": [7.17, 5.26, 3.31], "N39": [8.37, 8.78, 10.25], "N40": [5.85, 2.62, 10.38], "N41": [7.79, 4.11, 5.99], "N42": [1.22, 1.8, 4.05], "N43": [1.27, 2.48, 8.97], "N44": [5.33, 8.03, 3.6], "N45": [9.33, 7.93, 6.5], "N46": [3.6, 4.05, 9.38], "N47": [-0.28, 8.82, 8.97], "N48": [2.66, 8.55, 2.48], "N49": [1.31, 4.8, 0.21], "N50": [10.42, 10.21, 5.78], "N51": [2.99, 6.85, 4.39], "N52": [9.47, 0.51, 3.03], "N53": [5.72, 2.46, 4.88], "N54": [2.82, 5.52, 7.28], "N55": [0.02, 5.5, 2.73], "N56": [2.38, 7.81, 8.79], "N57": [3.78, 1.49, 3.0], "N58": [8.13, 1.24, 5.53], "N59": [3.88, 1.31, 8.79], "N60": [9.49, 5.95, 4.81], "N61": [0.95, 4.51, 5.32], "N62": [0.29, 7.95, 4.06], "N63": [0.25, 8.2, 1.18], "N64": [6.75, 6.78, 5.57], "Si65": [7.53, 9.54, 8.91], "Si66": [2.08, 3.61, 10.06], "Si67": [6.29, 0.96, 5.51], "Si68": [5.5, 5.11, 2.94], "Si69": [5.27, 7.87, 7.98], "Si70": [10.62, 7.15, 2.35], "Si71": [8.03, 5.71, 1.96], "Si72": [4.94, 7.01, 5.02], "Si73": [5.34, 6.65, 0.23], "Si74": [1.35, 0.1, 6.06], "Si75": [7.65, 8.09, 6.18], "Si76": [7.79, 5.53, 4.99], "Si77": [4.2, 5.05, 8.19], "Si78": [5.13, 0.16, 8.33], "Si79": [10.46, 7.28, 5.35], "Si80": [6.63, 3.06, 1.33], "Si81": [-0.21, 3.17, 8.38], "Si82": [4.85, 3.74, 5.55], "Si83": [8.1, 0.59, 1.91], "Si84": [1.75, 2.88, 5.28], "Si85": [2.38, 0.58, 3.5], "Si86": [2.02, 8.28, 4.08], "Si87": [7.11, 1.65, 9.69], "Si88": [3.44, 8.7, 9.91], "Si89": [10.62, 5.05, 9.49], "Si90": [6.99, 3.97, 7.55], "Si91": [8.9, 2.9, 5.45], "Si92": [9.89, 9.35, 7.28], "Si93": [9.53, 2.9, 0.5], "Si94": [7.93, 5.56, 10.0], "Si95": [7.91, 8.21, 1.15], "Si96": [9.12, -0.08, 4.68], "Si97": [0.98, 4.37, 1.87], "Si98": [1.35, 9.15, 8.96], "Si99": [4.19, 7.75, 2.26], "Si100": [2.68, 7.22, 7.19], "Si101": [3.54, 2.98, 2.14], "Si102": [11.0, 1.32, 2.58], "Si103": [2.93, 5.1, 4.26], "Si104": [5.48, 1.63, 3.37], "Si105": [6.51, 9.3, 3.63], "Si106": [1.56, 9.36, 1.39], "Si107": [1.18, 5.39, 6.84], "Si108": [2.27, 1.35, 8.1], "Si109": [10.42, 4.69, 4.07], "Si110": [8.53, 1.32, 7.27], "Si111": [9.9, 7.98, 10.1], "Si112": [4.21, 2.55, 9.93], "Co113": [8.72, 7.69, 8.34]}}, "gap_in_hse06_ev": 4.14, "gap_in_r2scan_ev": 3.26, "levels": [{"charges": "+3/+2", "above_valence_edge_in_hse06_ev": -0.2, "below_conduction_edge_in_hse06_ev": 4.34, "above_valence_edge_in_r2scan_ev": -0.71, "notes_on_hse06": ["Here it lies below the valence edge, so charge +3 is at best metastable.", "Here a carrier lies mainly on the film's atoms beyond the defect's first neighbours at charge +3, in a trap that the film has anyway or that the defect made."]}, {"charges": "+2/+1", "above_valence_edge_in_hse06_ev": 1.7, "below_conduction_edge_in_hse06_ev": 2.44, "above_valence_edge_in_r2scan_ev": 0.89}, {"charges": "+1/0", "above_valence_edge_in_hse06_ev": 2.38, "below_conduction_edge_in_hse06_ev": 1.76, "above_valence_edge_in_r2scan_ev": 1.72, "notes_on_hse06": ["Here a carrier lies mainly on the film's atoms beyond the defect's first neighbours at charge 0, in a trap that the film has anyway or that the defect made."]}], "vertical_levels": [{"from_charge": "+2", "to_charge": "+1", "above_valence_edge_in_hse06_ev": 2.43, "below_conduction_edge_in_hse06_ev": 1.71}, {"from_charge": "+1", "to_charge": "+2", "above_valence_edge_in_hse06_ev": 0.68, "below_conduction_edge_in_hse06_ev": 3.46}], "states_in_hse06": [{"charge": "+3", "unpaired_electrons": 2, "carriers": "some trapped elsewhere in the film", "formation_energy_in_r2scan_ev": 0.18, "correction_included_in_hse06_ev": 2.35, "bonds_of_the_added_Co": "N at 2.00, N at 2.17, N at 2.20, N at 2.35 Å", "atoms_with_most_spin": [{"atom": "Co113", "spin": 2.69}, {"atom": "N6", "spin": -0.78, "from_the_added_atom_angstrom": 6.2, "bonds": "Si at 1.65, Si at 1.69 Å"}], "other_minima": [{"uncorrected_energy_over_this_in_hse06_ev": 0.0, "unpaired_electrons": 4}], "unpaired_electrons_tried_in_either_method": [0, 2, 4], "starts": {"HSE06": 4, "r²SCAN": 21}, "largest_force_ev_per_angstrom": 0.011, "relaxed_positions_of_atoms_that_moved_over_0.15_angstrom": {"N5": [0.02, 4.94, 8.05], "N34": [7.55, 5.16, 8.5], "Co113": [9.03, 5.77, 7.3]}}, {"charge": "+2", "unpaired_electrons": 3, "carriers": "on or beside the defect", "lowest_of_the_charges_tried_at_fermi_levels": "below 1.70 eV", "formation_energy_in_r2scan_ev": -0.54, "correction_included_in_hse06_ev": 1.24, "bonds_of_the_added_Co": "N at 2.00, N at 2.17, N at 2.19, N at 2.35 Å", "atoms_with_most_spin": [{"atom": "Co113", "spin": 2.68}], "unpaired_electrons_tried_in_either_method": [1, 3], "starts": {"HSE06": 2, "r²SCAN": 14}, "largest_force_ev_per_angstrom": 0.038, "relaxed_positions_of_atoms_that_moved_over_0.15_angstrom": {"N5": [0.01, 4.94, 8.05], "N34": [7.54, 5.18, 8.49], "Co113": [9.02, 5.77, 7.3]}}, {"charge": "+1", "unpaired_electrons": 2, "carriers": "on or beside the defect", "lowest_of_the_charges_tried_at_fermi_levels": "above 1.70 eV and below 2.38 eV", "formation_energy_in_r2scan_ev": 0.35, "correction_included_in_hse06_ev": 0.41, "bonds_of_the_added_Co": "N at 1.99, N at 2.12, N at 2.23 Å", "atoms_with_most_spin": [{"atom": "Co113", "spin": 1.92}], "other_minima": [{"uncorrected_energy_over_this_in_hse06_ev": 0.22, "unpaired_electrons": 4, "carriers": "some trapped elsewhere in the film"}], "unpaired_electrons_tried_in_either_method": [0, 2, 4], "starts": {"HSE06": 3, "r²SCAN": 19}, "largest_force_ev_per_angstrom": 0.025, "relaxed_positions_of_atoms_that_moved_over_0.15_angstrom": {"Co113": [8.29, 6.59, 7.81]}}, {"charge": "0", "unpaired_electrons": 3, "carriers": "some trapped elsewhere in the film", "lowest_of_the_charges_tried_at_fermi_levels": "above 2.38 eV", "formation_energy_in_r2scan_ev": 2.07, "bonds_of_the_added_Co": "N at 2.00, N at 2.11, N at 2.22, N at 2.32 Å", "atoms_with_most_spin": [{"atom": "Co113", "spin": 1.91}, {"atom": "Si80", "spin": 0.47, "from_the_added_atom_angstrom": 5.8, "bonds": "N at 1.70, N at 1.71, N at 1.75 Å"}, {"atom": "N1", "spin": 0.13, "from_the_added_atom_angstrom": 4.2, "bonds": "Si at 1.73, Si at 1.77, Si at 1.78 Å"}], "other_minima": [{"uncorrected_energy_over_this_in_hse06_ev": 0.14, "unpaired_electrons": 3}], "unpaired_electrons_tried_in_either_method": [1, 3], "starts": {"HSE06": 3, "r²SCAN": 15}, "largest_force_ev_per_angstrom": 0.017, "relaxed_positions_of_atoms_that_moved_over_0.15_angstrom": {"N1": [8.61, 4.48, 0.86], "N7": [5.05, 3.42, 2.46], "N20": [9.58, 6.36, 9.75], "Si80": [6.42, 3.07, 1.42], "Si101": [3.42, 2.9, 2.2], "Co113": [8.33, 6.61, 7.81]}}]}